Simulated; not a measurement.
{"fragment": "AlClF2", "formula": "AlClF2", "face": "RuAl(100)", "about": "Part of a network of reactions for the thermal atomic layer deposition of RuAl on itself. The slab was cut from the crystal at rev-vdW-DF2's lattice (a = 2.993 Å), and is 8.8 Å thick, with its lowest 57% of atoms held and Al outermost. In rev-vdW-DF2 it had the lowest surface energy of 8 endings of 5 low-index faces that aren't polar, each in its smallest cell, at chemical potentials midway between those of the film's equilibria with its two neighbouring solids. In rev-vdW-DF2's tests of this slab with Cl, CO and an adatom, a finer k-mesh than the energies' moved an energy of adsorption by up to 0.02 eV (0.9%), a wider cell (where the site was the same) by 0.02 eV (0.9%), and more held layers by 0.02 eV (1.2%), where the percentages are of those energies' mean size.", "method": "Plane-wave PAW DFT. rev-vdW-DF2 made the structures and vibrations, from starts that learned potentials proposed, and r²SCAN+rVV10, optB88-vdW and RPBE are single points on those structures. optB88-vdW is close kin to rev-vdW-DF2, so their agreement shows little, and RPBE has no dispersion, so it binds large fragments too weakly. A star marks what is adsorbed. Each fragment is alone in its cell on a clean face, where a film that grows is crowded and rough. Energies are electronic, with no zero-point energy unless they say so. The slab is Al48Ru36, with its lowest 48 atoms held, in a cell of 1.07 nm² by 25 Å, with a dipole correction. Its k-mesh is 2×2 shifted for structures and 3×3 for energies, which are extrapolated from a Gaussian smearing of 0.2 eV. Each energy had a search for lower electronic states. rev-vdW-DF2's also tested for a magnet, and the other methods have spin only where it found one. Free molecules and solids were relaxed in rev-vdW-DF2 too, in cells and meshes of their own, and each method has one cutoff for them and the slab. Atoms count as bonded within 1.22 times the sum of their covalent radii plus 0.1 Å, and hollows of different stacking aren't told apart. Wavenumbers are with the slab held still, so by the reduced mass the stretch of a bond to one of its atoms is too low, by up to about half where that atom is much the lighter.", "search": "The learned potential PET-MAD relaxed 112 starts, which were made by docking it at random sites. It then tried 64 changes to the lowest. Another learned potential relaxed 144 more starts. DFT relaxed 4 of the proposed structures.", "known_errors": ["Against 9 binding energies of H, O and small molecules on Ru, Rh and Ir, derived from measurements, the mean absolute error was 0.33 eV (29% of the mean size) in rev-vdW-DF2, 0.49 (43%) in r²SCAN+rVV10, 0.33 (29%) in optB88-vdW and 0.29 (25%) in RPBE. In rev-vdW-DF2, all of them were too strong. RPBE's error is mostly that of NH₃ and two alkanes, which it binds too weakly or not at all. In rev-vdW-DF2, 7 differences between them of over 0.2 eV (0.61 on average) were 25% off, and 100% had the right sign. So rev-vdW-DF2 missed our pass mark (0.2 eV and 25%, with differences under 50% off and 85% right in sign). Trends between faces are barely tested. No measured case had a halogen, a precursor or a large ligand, or was on Mo or a compound.", "In all 26 whole reactions that were checked against tabulated enthalpies (of metal halides, carbonyls and RuO₄), all four methods put the way from the gaseous precursor to the film too far uphill, by a mean 1.6 to 1.9 eV a molecule (47% to 57% of the mean size). Their spread doesn't show this error, and how it's shared among the steps is unknown.", "A random 75 early fragments were searched again, about three times as hard and from another seed. In rev-vdW-DF2 that found a state over 0.1 eV lower (3% of a mean formation energy) in 6 of them, by at most 0.8 eV. The larger ones among them had had about 50 to 65 starts on PET-MAD, where later ones have 112."], "first_starts_that_became_something_else_on_PET-MAD": {"AlF2* + Cl*": 21, "AlClF* + F*": 1}, "adsorption_energy_eV": {"reaction": "AlClF2(g) → AlClF2*", "rev-vdW-DF2": -2.78, "r²SCAN+rVV10": -3.07, "optB88-vdW": -2.84, "RPBE": -2.1, "range": "0.97 eV, 36% of their mean size (0.29 eV without RPBE)", "signs": "agree"}, "formation_energy_eV": {"reaction": "Al(solid) + HCl(g) + 2 HF(g) → AlClF2* + 1.5 H2(g)", "rev-vdW-DF2": -6.27, "r²SCAN+rVV10": -6.65, "optB88-vdW": -6.66, "RPBE": -5.42, "range": "1.24 eV, 20% of their mean size (0.39 eV without RPBE)", "signs": "agree"}, "desorption": {"about": "Whole, by detailed balance with an ideal gas, assuming that every collision sticks with no barrier, on 15 sites a nm². It may react sooner. The adsorbate's atoms vibrate harmonically on a rigid slab, with imaginary modes and those under 50 cm⁻¹ raised to that, which understates the entropy of what is loosely bound.", "°C": [200, 300, 400], "rev-vdW-DF2_zero_point_change_on_adsorbing_eV": 0.03, "free_energy_of_adsorption_at_10_Pa_eV": {"rev-vdW-DF2": [-1.42, -1.15, -0.88], "r²SCAN+rVV10": [-1.71, -1.44, -1.17], "optB88-vdW": [-1.48, -1.21, -0.94], "RPBE": [-0.74, -0.47, -0.2]}, "log10_rate_constant_per_s": {"rev-vdW-DF2": [-11.2, -6.2, -2.8], "r²SCAN+rVV10": [-14.3, -8.8, -5.0], "optB88-vdW": [-11.9, -6.8, -3.2], "RPBE": [-4.0, -0.3, 2.3], "range": [10.3, 8.5, 7.3], "range_without_RPBE": [3.1, 2.6, 2.2]}}, "in_rev-vdW-DF2": {"bonded": "Al to 4 Al and 1 Ru; F to 1 Al (×2)", "bonds_to_the_slab_Å": {"Al1–Ru(s)": [2.51], "Al1–Al(s)": [2.66, 2.66, 2.92, 2.92], "F3–Al(s)": [1.91], "F4–Al(s)": [1.9]}, "own_bonds_Å": {"Al1–Cl2": 2.14, "Al1–F3": 1.81, "Al1–F4": 1.82}, "bader_charge_e": -0.49, "bader_charges_e": {"Al1": 2.23, "Cl2": -0.82, "F3": -0.95, "F4": -0.95}, "work_function_eV": {"clean": 3.36, "with_it": 4.13}, "d_band_centre_of_the_bonded_atoms_when_clean_eV": -1.24, "largest_move_of_a_slab_atom_Å": 0.44, "wavenumbers_cm-1": "44 66 138 145 209 216 239 304 352 482 528 543", "poses_and_their_eV_above_it_on_the_structures_mesh": [["Al to 4 Al and 1 Ru; F to 1 Al (×2)", 0.0], ["Al to 4 Al and 1 Ru; Cl to 1 Al; F to 1 Al", 0.19], ["Al to 4 Al and 1 Ru; Cl to 1 Al; F to 1 Al (×2)", 0.38]], "structure_Å": "Al1 0.00 0.00 1.68; Cl2 -1.22 0.83 3.23; F3 0.21 -1.77 2.01; F4 1.72 0.48 2.00; Ru(s) -0.15 0.10 -0.82; Al(s) -2.38 -0.33 0.02; Al(s) -0.61 2.32 0.02; Al(s) 2.09 0.56 0.14; Al(s) 0.28 -2.15 0.14"}, "run_times": ["a search for a fragment's poses with the learned potential PET-MAD (88 atoms): 640 s on 16 vCPUs (Intel Xeon).", "relaxations with a learned potential, and not DFT (88 atoms): 18 s on one shared H100.", "rev-vdW-DF2 relaxation of a slab, 5 runs (84 to 88 atoms): 28 to 147 s each on 16 vCPUs (AMD EPYC, Intel Xeon).", "rev-vdW-DF2 single point on a slab, with a search for lower electronic states, 3 runs (84 to 88 atoms): 19 to 339 s each on 16 vCPUs (AMD EPYC, Intel Xeon).", "r²SCAN+rVV10 single point on a slab, with a search for lower electronic states, 2 runs (84 to 88 atoms): 89 to 325 s each on 16 vCPUs (AMD EPYC, Intel Xeon).", "optB88-vdW single point on a slab, with a search for lower electronic states, 2 runs (84 to 88 atoms): 42 to 61 s each on 16 vCPUs (AMD EPYC).", "RPBE single point on a slab, with a search for lower electronic states, 2 runs (84 to 88 atoms): 21 to 31 s each on 16 vCPUs (AMD EPYC).", "rev-vdW-DF2 force constants of an adsorbate by finite differences in the DFT code (88 atoms): 221 s on 16 vCPUs (AMD EPYC)."]}